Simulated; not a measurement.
{"series": "Ions by the loss of SMe from Ti(SMe)X3, in the gas", "what_changes": "the ligand X", "about": "These values are gathered from the members' own records, and the series may have further members that aren't given here. A pair of members is compared in the methods that have both. The methods disagree on it if two put it in opposite orders, each by more than any stated margin, and it's otherwise too close to tell if one is within that margin. Signs are counted likewise. A percentage is null where the mean size is within the margin. Agreement between methods doesn't show that they're right.", "quantities": [{"quantity": "the threshold at 0 K of dissociative attachment, with the electron on what is lost, in eV", "methods_and_checks": ["A threshold is the least energy that an electron has to bring for the parts at rest, with no barrier or resonance calculated, and a negative one means that the step gives out energy. Single points in PySCF, in a triple-zeta basis with diffuse functions (quadruple zeta for CCSD(T)), on ωB97X-D3(BJ) structures, with a shared spin–orbit shift and, unless the value is vertical, zero-point energy. A member may never have been made. Each ion has the lowest form that any start reached. Other isomers weren't searched for, and may lie lower. Thresholds of attachment aren't checked against measurements."], "members": [{"member": "e⁻ + TiCl3(SMe) → TiCl3 + SMe⁻ (X = Cl)", "note": "ωB97M-V is 0.44 eV from CCSD(T) for this value, so the main value is unsure. CCSD(T) is unsure, since its triples move it by 0.69 eV for this value.", "ωB97M-V": 0.63, "PBE0-D3(BJ)": 0.93, "r²SCAN-D4": 1.21, "B2GP-PLYP-D3(BJ)": 1.22, "CCSD(T)": 1.07}, {"member": "e⁻ + Ti(NMe2)3(SMe) → Ti(NMe2)3 + SMe⁻ (X = NMe2, dimethylamido)", "ωB97M-V": 1.44, "PBE0-D3(BJ)": 1.62, "r²SCAN-D4": 1.77, "B2GP-PLYP-D3(BJ)": 1.94}, {"member": "e⁻ + Ti(OMe)3(SMe) → Ti(OMe)3 + SMe⁻ (X = OMe, methoxo)", "ωB97M-V": 0.91, "PBE0-D3(BJ)": 1.13, "r²SCAN-D4": 1.35, "B2GP-PLYP-D3(BJ)": 1.31}], "agreement": {"margin": 0.05, "all methods": {"on_each_member's_sign": {"agree": 3, "disagree": 0}, "on_each_pair's_order": {"agree": 3, "disagree": 0}}, "PBE0-D3(BJ) against ωB97M-V": {"on_each_member's_sign": {"agree": 3, "disagree": 0}, "on_each_pair's_order": {"agree": 3, "disagree": 0}, "mean_difference": 0.233, "mean_absolute_difference_as_percent_of_the_mean_size": 23.5, "mean_absolute_difference_in_changes_between_members_as_percent_of_their_mean_size": 14.8}, "r²SCAN-D4 against ωB97M-V": {"on_each_member's_sign": {"agree": 3, "disagree": 0}, "on_each_pair's_order": {"agree": 3, "disagree": 0}, "mean_difference": 0.45, "mean_absolute_difference_as_percent_of_the_mean_size": 45.3, "mean_absolute_difference_in_changes_between_members_as_percent_of_their_mean_size": 30.9}, "B2GP-PLYP-D3(BJ) against ωB97M-V": {"on_each_member's_sign": {"agree": 3, "disagree": 0}, "on_each_pair's_order": {"agree": 3, "disagree": 0}, "mean_difference": 0.497, "mean_absolute_difference_as_percent_of_the_mean_size": 50.0, "mean_absolute_difference_in_changes_between_members_as_percent_of_their_mean_size": 23.5}}}, {"quantity": "the threshold at 0 K of dissociative ionisation, in eV", "methods_and_checks": ["A threshold is the least energy that an electron has to bring for the parts at rest, with no barrier or resonance calculated, and a negative one means that the step gives out energy. Single points in PySCF, in a triple-zeta basis with diffuse functions (quadruple zeta for CCSD(T)), on ωB97X-D3(BJ) structures, with a shared spin–orbit shift and, unless the value is vertical, zero-point energy. A member may never have been made. Each ion has the lowest form that any start reached. Other isomers weren't searched for, and may lie lower. The check that follows covers only the members that are marked as within it. On 16 measured thresholds of dissociative ionisation (of halomethanes, three hydrides and three carbonyls), ωB97M-V is off by a mean of 0.25 eV (2.1%), which passes the limit of 3% that was set beforehand, as do its trends."], "members": [{"member": "e⁻ + TiCl3(SMe) → TiCl3⁺ + SMe + 2 e⁻ (X = Cl)", "ωB97M-V": 11.6, "PBE0-D3(BJ)": 11.59, "r²SCAN-D4": 11.57, "B2GP-PLYP-D3(BJ)": 11.7, "CCSD(T)": 11.73}, {"member": "e⁻ + Ti(NMe2)3(SMe) → Ti(NMe2)3⁺ + SMe + 2 e⁻ (X = NMe2, dimethylamido)", "ωB97M-V": 8.99, "PBE0-D3(BJ)": 8.92, "r²SCAN-D4": 8.86, "B2GP-PLYP-D3(BJ)": 8.96}, {"member": "e⁻ + Ti(OMe)3(SMe) → Ti(OMe)3⁺ + SMe + 2 e⁻ (X = OMe, methoxo)", "ωB97M-V": 9.48, "PBE0-D3(BJ)": 9.45, "r²SCAN-D4": 9.46, "B2GP-PLYP-D3(BJ)": 9.46}], "agreement": {"margin": 0.05, "all methods": {"on_each_member's_sign": {"agree": 3, "disagree": 0}, "on_each_pair's_order": {"agree": 3, "disagree": 0}}, "PBE0-D3(BJ) against ωB97M-V": {"on_each_member's_sign": {"agree": 3, "disagree": 0}, "on_each_pair's_order": {"agree": 3, "disagree": 0}, "mean_difference": -0.0367, "mean_absolute_difference_as_percent_of_the_mean_size": 0.4, "mean_absolute_difference_in_changes_between_members_as_percent_of_their_mean_size": 2.3}, "r²SCAN-D4 against ωB97M-V": {"on_each_member's_sign": {"agree": 3, "disagree": 0}, "on_each_pair's_order": {"agree": 3, "disagree": 0}, "mean_difference": -0.06, "mean_absolute_difference_as_percent_of_the_mean_size": 0.6, "mean_absolute_difference_in_changes_between_members_as_percent_of_their_mean_size": 4.2}, "B2GP-PLYP-D3(BJ) against ωB97M-V": {"on_each_member's_sign": {"agree": 3, "disagree": 0}, "on_each_pair's_order": {"agree": 3, "disagree": 0}, "mean_difference": 0.0167, "mean_absolute_difference_as_percent_of_the_mean_size": 0.5, "mean_absolute_difference_in_changes_between_members_as_percent_of_their_mean_size": 5.0}}}, {"quantity": "the threshold at 0 K of dissociative attachment, with the electron on what remains, in eV", "methods_and_checks": ["A threshold is the least energy that an electron has to bring for the parts at rest, with no barrier or resonance calculated, and a negative one means that the step gives out energy. Single points in PySCF, in a triple-zeta basis with diffuse functions (quadruple zeta for CCSD(T)), on ωB97X-D3(BJ) structures, with a shared spin–orbit shift and, unless the value is vertical, zero-point energy. A member may never have been made. Each ion has the lowest form that any start reached. Other isomers weren't searched for, and may lie lower. Thresholds of attachment aren't checked against measurements."], "members": [{"member": "e⁻ + TiCl3(SMe) → TiCl3⁻ + SMe (X = Cl)", "note": "ωB97M-V is 0.67 eV from CCSD(T) for this value, so the main value is unsure. CCSD(T) is unsure, since its triples move it by 1.07 eV for this value.", "ωB97M-V": 0.25, "PBE0-D3(BJ)": 0.58, "r²SCAN-D4": 1.07, "B2GP-PLYP-D3(BJ)": 0.95, "CCSD(T)": 0.92}, {"member": "e⁻ + Ti(NMe2)3(SMe) → Ti(NMe2)3⁻ + SMe (X = NMe2, dimethylamido)", "note": "The singlet of Ti(NMe2)3⁻ lies too close to its triplet to be sure of its spin.", "ωB97M-V": 3.2, "PBE0-D3(BJ)": 3.24, "r²SCAN-D4": 3.45, "B2GP-PLYP-D3(BJ)": 3.7}, {"member": "e⁻ + Ti(OMe)3(SMe) → Ti(OMe)3⁻ + SMe (X = OMe, methoxo)", "ωB97M-V": 2.65, "PBE0-D3(BJ)": 2.91, "r²SCAN-D4": 3.1, "B2GP-PLYP-D3(BJ)": 3.07}], "agreement": {"margin": 0.05, "all methods": {"on_each_member's_sign": {"agree": 3, "disagree": 0}, "on_each_pair's_order": {"agree": 3, "disagree": 0}}, "PBE0-D3(BJ) against ωB97M-V": {"on_each_member's_sign": {"agree": 3, "disagree": 0}, "on_each_pair's_order": {"agree": 3, "disagree": 0}, "mean_difference": 0.21, "mean_absolute_difference_as_percent_of_the_mean_size": 10.3, "mean_absolute_difference_in_changes_between_members_as_percent_of_their_mean_size": 9.8}, "r²SCAN-D4 against ωB97M-V": {"on_each_member's_sign": {"agree": 3, "disagree": 0}, "on_each_pair's_order": {"agree": 3, "disagree": 0}, "mean_difference": 0.507, "mean_absolute_difference_as_percent_of_the_mean_size": 24.9, "mean_absolute_difference_in_changes_between_members_as_percent_of_their_mean_size": 19.3}, "B2GP-PLYP-D3(BJ) against ωB97M-V": {"on_each_member's_sign": {"agree": 3, "disagree": 0}, "on_each_pair's_order": {"agree": 3, "disagree": 0}, "mean_difference": 0.54, "mean_absolute_difference_as_percent_of_the_mean_size": 26.6, "mean_absolute_difference_in_changes_between_members_as_percent_of_their_mean_size": 9.5}}}]}